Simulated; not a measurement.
{"formula": "La8CoRuRh2", "space_group": "P2/m", "property": "surface energy and work function", "of": {"face": "(0 0 1)", "terminations": ["2 La, with CoRu at 1.17 Å beneath it as cut", "2 La, with 2 Rh at 1.21 Å beneath it as cut"]}, "method": {"name": "r²SCAN on a slab", "program": "dft", "known_error": "In our r²SCAN tests, work functions were 0.2 eV too low on average and up to 0.7 (37 faces of 16 crystals), and five elements' mean surface energies within 21% of measurement; compounds' are untested."}, "notes": ["The slab has no spin, so any moment that Co would take up at the face is left out.", "The surface stress is rough: in our test on one face of a metal, it went from 0.8 to 1.9 N/m with the mesh and the thickness.", "The cut breaks 14.0 La–La (3.95 to 4.04 Å), 3.5 La–Rh (2.95 Å), 1.8 La–Co (2.87 Å) and 1.8 La–Ru (2.88 Å) bonds per nm², for the two new faces together.", "The slab's two sides differ, so its energy and stress are their means, and any pair of numbers is in the order of the terminations.", "The slab is bare and stoichiometric. A learned potential (PET-OMat) chose its cut and starting positions, from which r²SCAN relaxed it, with its middle held. A reconstruction may have been missed, and no other thickness was tried.", "The remaining notes are on the crystal's structure and ground state.", "r²SCAN puts the magnetic metals Cr, Fe and Co too low in energy beside many of their compounds, so one that has been made can seem unstable, most of all where that element is among its competing phases."], "structure": {"cell": {"a": 6.724, "b": 8.476, "c": 6.755, "beta": 89.74}, "sites": [["La", "2m", 0.2807, 0, 0.3194], ["La", "2n", 0.2807, 0.5, 0.3218], ["La", "4o", 0.2079, 0.2446, 0.8272], ["Co", "1a", 0, 0, 0], ["Ru", "1b", 0, 0.5, 0], ["Rh", "2l", 0.5, 0.2483, 0.5]], "relaxed_in": "r²SCAN", "starting_structure": "a calculated one from the Alexandria database", "slab": {"atoms": 24, "thickness_A": 13.5, "surface_cell": {"a": 6.72, "b": 8.48, "gamma": 90.0}}}, "values": {"mean_surface_energy_J_per_m2": 0.9, "work_function_eV": [2.45, 2.48], "mean_tensile_surface_stress_averaged_over_directions_N_per_m": 0.7, "outer_atoms_move_out_from_slab_middle_A": [{"La": -0.28}, {"La": -0.3}]}, "ground_state": {"method": "r²SCAN", "program": "dft", "energy_above_hull_meV_per_atom": 51, "magnetic_order": "none"}, "notes_on_the_results": {"notes": ["Another cut of this face gives 0.95 J/m²."]}, "run_times": {"this_property": ["The learned potential PET-OMat, first guess at the structure, which DFT may not use (12 atoms): 13 s on 4 vCPUs (AMD EPYC).", "The learned potential PET-OMat, screening and relaxations of candidate slabs, 3 runs (at most 112 atoms): from 49 s (1 face) to 4.2 min (13 faces) on 16 vCPUs (AMD EPYC), summing to 6.3 min.", "r²SCAN relaxation in a fixed cell, 6 runs (cell with vacuum): from 68 s (24 atoms, 36 k-points, 5 steps) to 11 min (48 atoms, 18 k-points, 7 steps) on 16 vCPUs, summing to 26 min.", "r²SCAN single point, 10 runs: from 33 s (12 atoms, 576 k-points) to 3.5 min (48 atoms, 40 k-points, cell with vacuum) on 16 vCPUs, summing to 20 min.", "Together these used 14 vCPU-hours.", "These runs were for 6 cuts of its faces together."]}}